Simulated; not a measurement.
{"formula": "Sr4PdSn", "space_group": "C2/c", "property": "electric field gradients and quadrupole couplings", "method": {"name": "r²SCAN", "program": "our DFT code", "known_error": "In our tests on 74 crystals, 83 quadrupole couplings of various elements lay typically 10% from the measured ones, and within 25% four times in five, though small ones can be far off."}, "notes": ["The gradients are for atoms at rest. Vzz is the tensor's principal value of largest size. A coupling is the size of eQVzz/h, for the isotope's tabulated quadrupole moment Q (Stone, IAEA, INDC(NDS)-0833, 2021). A site's number counts its element's sites in the structure's order.", "Spin–orbit coupling is left out, which can move the gradients at and beside Sn. In our tests it moved some heavy elements' by next to nothing, and Bi's in Bi₂Se₃ by over half.", "The gradient at Pd is what is left of large parts that cancel. In our repeats of gradients over 0.3 × 10²¹ V/m² that passed our other checks, our DFT code's and VASP's sizes differed by over a quarter at 3 of 36 sites of Pd and 12 of 55 of Pt."], "caution": "Some of these results are doubtful; see the notes after them.", "values": {"sites": {"Sr1": {"Vzz_1e21_V_per_m2": 3.55, "asymmetry": 0.8, "isotope": "87Sr", "quadrupole_coupling_size_MHz": 26.2, "highest_NQR_line_MHz": 4.13}, "Sr2": {"Vzz_1e21_V_per_m2": 5.72, "asymmetry": 0.89, "isotope": "87Sr", "quadrupole_coupling_size_MHz": 42.2, "highest_NQR_line_MHz": 6.56}, "Pd": {"Vzz_1e21_V_per_m2": 7.31, "asymmetry": 0.11, "Vzz_axis": "at 41° to its shortest bond (to Sr)", "isotope": "105Pd", "quadrupole_coupling_size_MHz": 117, "highest_NQR_line_MHz": 34.9}, "Sn": {"Vzz_1e21_V_per_m2": 10.2, "asymmetry": 0.1}}}, "structure": {"cell": {"a": 10.143, "b": 14.918, "c": 7.288, "beta": 123.67}, "sites": [["Sr", "8f", 0.1198, 0.1787, 0.0901], ["Sr", "8f", 0.2115, 0.4448, 0.279], ["Pd", "4e", 0, 0.0046, 0.25], ["Sn", "4e", 0, 0.6347, 0.25]], "relaxed_in": "r²SCAN", "starting_structure": "a calculated one from the Alexandria database"}, "ground_state": {"method": "r²SCAN", "program": "our DFT code", "energy_above_hull_meV_per_atom": 86, "magnetic_order": "none"}, "notes_on_the_results": {"notes": ["By Löwdin's projections, Pd's d orbitals hold 9.48 electrons, and dxy + dx²−y² − (dxz + dyz)/2 − dz² is +0.01, with z along the axis of Vzz. These counts move charge from anions to cations, so they compare only between sites with like neighbours, and to about 0.03 electron. A positive imbalance makes Vzz more positive, but uneven p orbitals, which aren't counted, often outweigh it.", "At Sr1, Sr2 and Sn, a coarser mesh of k-points may change the gradient by up to a quarter, or by 0.04 × 10²¹ V/m² where it is small.", "Where the asymmetry is near 1, Vzz's sign and axis say little."]}, "run_times": {"this_property": ["Our DFT code, r²SCAN single point with electric field gradients, 2 runs (12 atoms): 18 s (245 k-points) and 21 s (441 k-points) on 16 vCPUs (AMD EPYC).", "Our DFT code, r²SCAN single point (12 atoms, 245 k-points): 13 s on 16 vCPUs (AMD EPYC).", "Together these used 14 vCPU-minutes."]}}